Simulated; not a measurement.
{"formula": "BaCo4B4", "space_group": "P4_2/n", "property": "magnetocrystalline anisotropy and orbital moments", "method": {"name": "r²SCAN with spin–orbit coupling, in the projected form, by second variation, summed by tetrahedra, without the spins' canting", "program": "dft", "known_error": "On 20 ferromagnetic metals in our tests, given their measured structures and orders, it had the measured easy direction for 16 and the anisotropy constant within a factor of two for 10, but another order can reverse its sign. r²SCAN has no unique form for spins that can tilt. On 60 random magnets with small cells, in the DFT code but with smearing, older PAW data and coarser k-meshes, the spin–orbit part in its multicollinear form, which we trust less, differed from the projected form's by a median of 21%, and had the other sign for 6."}, "notes": ["The anisotropy field is 2K/M, the magnetic hardness is √(K/μ₀M²), and the bound on the energy product is for a coercivity as large as that field.", "The anisotropy is for 0 K, and includes the dipolar energy. We haven't tested the orbital moments against measurements.", "The remaining notes are on the crystal's structure and ground state.", "r²SCAN puts the magnetic metals Cr, Fe and Co too low in energy beside many of their compounds, so one that has been made can seem unstable, most of all where that element is among its competing phases.", "r²SCAN can give a metal moments that are too large, or that the real one lacks, and can choose the wrong order."], "structure": {"origin_choice": 2, "cell": {"a": 7.3, "c": 3.735}, "sites": [["Ba", "2a", 0.25, 0.25, 0.25], ["Co", "8g", 0.1185, 0.6401, 0.1457], ["B", "8g", 0.0527, 0.9145, 0.1452]], "relaxed_in": "r²SCAN", "starting_structure": "a guess, made by putting other elements into a known structure and scaling its cell"}, "values": {"anisotropy_constant_MJ_per_m3": 0.098, "anisotropy_energy_meV_per_magnetic_atom": 0.015, "easy_axis": "c", "direction_is_clear_of_the_k_point_error": true, "anisotropy_field_T": 1.0, "magnetic_hardness_parameter": 1.47, "bound_on_the_energy_product_kJ_per_m3": 11, "spin_magnetisation_T": 0.24, "orbital_moments_μB": {"spins along c": {"Co": 0.016}, "spins along a": {"Co": 0.014}}}, "ground_state": {"method": "r²SCAN", "program": "dft", "energy_above_hull_meV_per_atom": 159, "magnetic_order": "ferromagnetic"}, "notes_on_the_results": {"notes": ["Spin–orbit coupling is added to the collinear state by second variation. In r²SCAN the spin moments within atomic spheres are Co 0.60 μB.", "The easy axis is c. Spins at right angles to it, along a, cost 0.0152 meV per magnetic atom more, so K = 0.098 MJ/m³, to within about 0.030 from the k-points and how they are summed.", "In meV per magnetic atom, the energy along a less that along c is made of +0.0052 from spin–orbit coupling in second variation with smearing, +0.0092 from removing the smearing and +0.0008 from the dipolar fields between the atoms (without a sample's shape). Half the change in each element's spin–orbit energy is Ba +0.0067, Co −0.0022, B −0.0002. That splits what two elements cause together equally between them, and would add up to the first part if second order were exact. The shares leave out what removing the smearing adds, so they are at best a rough guide to which element causes the anisotropy.", "Orbital moments are means over a site's atoms, projected on orthogonalised (Löwdin) atomic orbitals, in second variation, and positive where parallel to the atom's spin.", "The dipolar part is summed over the spin density of the run without spin–orbit coupling. It leaves out each atom's field on itself, taking an atom to be all the points that lie nearest to it.", "In its projected form, r²SCAN sees the spin density only along the direction that is being tested, so a tilt of the spins away from that direction has no exchange field. Symmetry lets the spins cant when they lie along some of these directions. The projected form leaves out the energy of that canting, which can exceed the whole anisotropy, and reverse its sign.", "The finest k-mesh has 1,728 points. The directions' energies are summed on it by tetrahedra, which have no smearing but converge more slowly with the k-mesh. The density, the spin and orbital moments and the elements' shares have a Gaussian smearing of 0.1 eV. The PAW data and the cutoff, of 561 eV, are the defaults of the DFT code."]}, "run_times": {"this_property": ["r²SCAN single point (18 atoms, 216 k-points, spin-polarised): 19 s on 8 vCPUs (Intel Xeon).", "NumPy and SciPy, dipolar sum over the spin density: 6 s on 8 vCPUs (Intel Xeon).", "r²SCAN single point with force-theorem magnetic anisotropy, continued from the converged state (18 atoms, 216 k-points, 1,728-point k-mesh for the non-self-consistent bands, spin-polarised): 3.0 min on 8 vCPUs (Intel Xeon).", "Together these used 27 vCPU-minutes."]}}